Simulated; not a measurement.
{"formula": "YCoZn", "space_group": "Amm2", "property": "orbital make-up of the electronic states", "method": {"name": "r²SCAN, with Löwdin's projections of the states", "program": "our DFT code", "known_error": "In our tests on 61 crystals, our DFT code and VASP agreed within 0.05 eV on a centre and 1 point on a share nine times in ten, but another choice of orbitals often changes a share by 10 to 60% of itself, and typically moves a centre by 0.1 eV, or by 0.3 for an early metal's d and 0.7 for a metal's p."}, "notes": ["Our DFT code projects the states on free atoms' orbitals, made orthogonal by Löwdin's method, and our own script averages over energy, so counts and shares are approximate.", "A shell's centre is the mean energy of the middle 80% of its filled states, over all its element's atoms, and its marks are the means around their 10% and 90% points. Its count includes its share of the bonds, so a formally empty shell has one too.", "In our tests against measurement (in arXiv:1505.05245 and arXiv:2007.11150), r²SCAN put the d states of Zn and Cd 1.6 to 3.2 eV too high.", "Energies are from the Fermi level, and states are counted down to −12 eV, or −17 for Y 4d and Zn 3d. A shell may have gaps between its marks, so its centre is a mean and needn't be a level. Weight in a distant band can pull a mark far out, and the centre too.", "Densities of states are of both spins, and are converged to about 5%, except beside narrow peaks and in dips. Those at the Fermi level are averaged over about 0.1 eV, so beside a steep edge they take in its tail.", "The rest of the states lies in shells that aren't named, such as most elements' outer s, or in no orbital, as between the atoms. Most metals' empty p shells aren't projected on, so their neighbours' counts and shares take in part of that weight.", "The d shell of Y is wide enough to take in part of the neighbours' states, so its weight in the filled states and at the Fermi level can be too high.", "The remaining notes are on the crystal's structure and ground state.", "r²SCAN puts the magnetic metals Cr, Fe and Co too low in energy beside many of their compounds, so one that has been made can seem unstable, most of all where that element is among its competing phases.", "r²SCAN can give a metal moments that are too large, or that the real one lacks, and can choose the wrong order."], "caution": "The crystal's structure or ground state is in some doubt; see the notes after the results.", "structure": {"cell": {"a": 3.749, "b": 12.241, "c": 7.086}, "sites": [["Y", "2a", 0, 0, 0], ["Y", "4d", 0, 0.2132, 0.4037], ["Co", "2a", 0, 0, 0.6001], ["Co", "4e", 0.5, 0.1587, 0.1165], ["Zn", "2b", 0.5, 0, 0.3596], ["Zn", "4e", 0.5, 0.1226, 0.7162]], "relaxed_in": "r²SCAN", "starting_structure": "a calculated one from the Open Quantum Materials Database"}, "values": {"filled_shells": {"Y 4d": {"electrons_per_atom": 2.5, "centre_eV": -2.04, "lower_mark_eV": -4.8, "upper_mark_eV": -0.4}, "Co 3d": {"electrons_per_atom": 7.9, "centre_eV": -1.99, "lower_mark_eV": -3.1, "upper_mark_eV": -0.8}, "Zn 3d": {"electrons_per_atom": 9.9, "centre_eV": -7.18, "lower_mark_eV": -7.4, "upper_mark_eV": -7.0}}, "states_at_the_fermi_level_per_eV_per_atom": 0.65, "mean_states_per_eV_per_atom_in_ranges_from_the_fermi_level": {"−1.5 to 0 eV": 0.97, "−0.3 to 0 eV": 0.61, "0 to 0.3 eV": 0.68, "0 to 1.5 eV": 0.72}, "shares_at_the_fermi_level_percent": {"Y 4d": 36, "Co 3d": 36, "Zn 3d": 1, "the rest": 27}, "states_at_the_fermi_level_per_eV_per_atom_of_its_element": {"Y 4d": 0.71, "Co 3d": 0.71, "Zn 3d": 0.013}}, "ground_state": {"method": "r²SCAN", "program": "our DFT code", "energy_above_hull_meV_per_atom": 146, "magnetic_order": "ferrimagnetic", "kind_of_order_is_decided_in_this_method": false}, "notes_on_the_results": {"notes": ["Within 1.5 eV of the Fermi level the density of states, per eV and atom and averaged over about 0.1 eV, is highest (1.77) at −1.45 eV. It stays above half of that from −1.73 to −0.88 eV, which reaches beyond those 1.5 eV. Within 1.5 eV of the Fermi level it is lowest (0.52) at the upper end of that range.", "The remaining notes are on the crystal's structure and ground state.", "The crystal's relaxation began in space group P-62m with 9 atoms in the primitive cell, and didn't keep that symmetry.", "Another structure of this formula, one built by analogy with a form of YRhZn, in space group Pnma, lies 17 meV per atom below the crystal."]}, "run_times": {"this_property": ["Our DFT code, r²SCAN single point with density of states (18 atoms, 150 k-points, 1,080-point k-mesh for the density of states, spin-polarised): 9.3 min on 16 vCPUs (Intel Xeon)."]}}